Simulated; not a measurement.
{"formula": "BiInTe2", "space_group": "R3m", "property": "point defect", "of": {"defect": "Bi vacancy"}, "method": {"name": "r²SCAN+rVV10 supercell at one k-point, searched from several starting structures in PBEsol, corrected for its size, and set against HSE06's band edges", "program": "VASP 6.6.1, with our DFT code for the band edges and the permittivity, and pydefect 0.10.1 for the correction", "known_error": "This sort of defect wasn't checked systematically, but donors' levels deeper than 0.1 eV were 0.4 eV from measured ones on average, and anion vacancies' 0.6 eV; formation energies were 0.5 eV off for Schottky and Frenkel pairs, nearly all in halides, and a like calculation of neutral oxygen vacancies was 0.8 eV off; those tests had no host whose gap r²SCAN closes."}, "notes": ["At a charge of −1 or above, the vacancy's holes can bond the anions around it in many ways. So further starting structures brought those anions together, or moved one towards the empty site. The most promising new structures, if any, were also relaxed in r²SCAN+rVV10, and count where it finds them clearly lower. A still lower one isn't ruled out."], "caution": "Some of these results are doubtful; see the notes after them.", "structure": {"cell": {"a": 4.412, "c": 24.324}, "sites": [["Bi", "3a", 0, 0, 0], ["In", "3a", 0, 0, 0.1724], ["Te", "3a", 0, 0, 0.4075], ["Te", "3a", 0, 0, 0.5879]], "relaxed_in": "r²SCAN+rVV10", "starting_structure": "a calculated one from the Alexandria database"}, "values": {"host_band_gap_eV": 0.15, "stable_charges": [0, -1, -2, -3], "further_charges_may_be_stable": true, "transition_levels": [{"charges": "0/-1", "above_valence_band_eV": 0.0, "below_conduction_band_eV": 0.15, "kind": "shallow acceptor"}, {"charges": "-1/-2", "above_valence_band_eV": 0.0, "below_conduction_band_eV": 0.14, "kind": "shallow acceptor"}, {"charges": "-2/-3", "above_valence_band_eV": 0.01, "below_conduction_band_eV": 0.14, "kind": "shallow acceptor"}], "formation_energy_with_fermi_level_at_valence_band_top_eV": {"0": 0.0, "-1": 0.0, "-2": 0.01, "-3": 0.02}, "formation_energy_with_fermi_level_in_mid_gap_eV": -0.21, "growth_for_these_energies": {"favours_the_defect": "most", "chemical_potentials_from_elements_at_0_K_eV": {"Bi": -0.04}, "in_equilibrium_with": ["the phases into which the crystal would decompose, in its place", "solid InTe (structure by analogy)", "solid BiInTe from OQMD"]}}, "ground_state": {"method": "r²SCAN+rVV10", "program": "our DFT code", "energy_above_hull_meV_per_atom": 90, "magnetic_order": "none"}, "notes_on_the_results": {"notes": ["The perfect crystal gains by a distortion that a defect or a carrier set off in another calculation, so it is probably unstable at 0 K, and these numbers are for the undistorted form.", "Charges from +1 to −3 were calculated, in a supercell of 48 atoms whose images lie 12.3 Å apart. There, at one mean-value k-point, away from Γ, VASP relaxed 24 defect structures with PBEsol, and then, with r²SCAN+rVV10, the best at each charge that the defect held. A relaxation stops, often at its first step in the second functional, once it is predicted to gain under 4 meV more in the first or 8 meV in the second, and that gain is counted. One that runs out of steps may have up to 50 meV left. The size correction (after Kumagai and Oba) uses a static permittivity of 74 to 154 by axis, from our DFT code's perturbation theory with r²SCAN. That functional gives this crystal next to no gap, so the permittivity is a rough one, from a coarse k-mesh that avoids the points of high symmetry.", "Aligned by the mean electrostatic potential, HSE06's valence-band top lies 0.08 eV below r²SCAN+rVV10's, and its conduction-band bottom 0.10 eV above r²SCAN+rVV10's, whose bands overlap by 0.03 eV with the supercell's settings. Since its bands meet or nearly do, r²SCAN+rVV10's edges needn't be the same states as HSE06's, so whatever rests on them is rough. Spin–orbit coupling is left out, and may narrow that gap by up to about 1 eV. Unless it is said below, a deep level stays put while those edges move, so its depth changes by that edge's shift.", "The level (0/−1) is shallow: no deeper state of its hole was found by a search that began in PBEsol, and a hydrogen-like model with a calculated band mass of 0.11 free-electron masses binds it by under 0.01 eV. The level (−1/−2) is shallow: no deeper state of its hole was found by a search that began in PBEsol, and a hydrogen-like model with a calculated band mass of 0.11 free-electron masses binds it by under 0.01 eV. The level (−2/−3) is shallow: no deeper state of its hole was found by a search that began in PBEsol, and a hydrogen-like model with a calculated band mass of 0.11 free-electron masses binds it by under 0.01 eV.", "At a charge of −3, its 6 nearest Te (at first 3.12 to 3.19 Å away) move by up to 0.5 Å outwards and 0.1 Å inwards.", "These energies put the crystal 90 meV per atom above its competing phases of other formulas, so it is taken as level with them, which narrows the chemical potentials' range or fixes them.", "These further numbers aren't settled. States at a charge of −1 and −2 aren't counted, since some of the charge is in a band. If they are counted, then by r²SCAN+rVV10's own states, at +1, −1, −2 and −3, (−2/−3) lies 0.31 eV inside the valence band, and (−1/−2) lies 0.28 eV inside the valence band. A carrier in a wide orbital is counted from its band edge there, and moves with it from r²SCAN to HSE06. The energy of so spread a hole depends on the cell. At its one k-point, the perfect crystal's highest filled level lies 0.43 eV below the valence-band top.", "With the Fermi level at the valence-band top, In on Bi's site and a distant vacancy of In together cost 0.5 eV less, so there this vacancy may turn into such a pair.", "With the Fermi level at the valence-band top, the formation energy is 2.03 eV at a charge of +1. By these runs that charge is never stable, and in a larger cell the defect may not keep it.", "With the Fermi level less than 0.14 eV below the conduction-band bottom its energy is below zero, so it would form until it had pushed the Fermi level back. No growth is in equilibrium with so unstable a crystal. Its own atoms' chemical potentials are on average 0.09 eV higher than those that are used, and one element's may be many times that, which would shift the formation energies, but not the levels.", "With so narrow a gap in r²SCAN the bands are far from parabolic, so the band mass is rough, and so is a shallow level's depth.", "The remaining notes are on the crystal's structure and ground state.", "Another structure of this formula, one built by analogy with a form of TlBiTe₂, in space group R-3m, lies 45 meV per atom below the crystal.", "The ground state's bands, in r²SCAN+rVV10, touch or overlap only slightly, and that functional can close a real gap."]}, "run_times": {"this_property": ["Our DFT code, r²SCAN single point, 2 runs (4 atoms): 5 s (75 k-points) and 28 s (1,728 k-points) on 4 vCPUs (AMD EPYC).", "Our DFT code, r²SCAN single point with band energies, 3 runs (4 atoms): from 10 s (392 k-points, bands at 11 k-points) to 20 s (392 k-points, bands at 181 k-points) on 4 vCPUs, summing to 42 s.", "Our DFT code, r²SCAN single point with band energies (4 atoms, 392 k-points, bands at 612 k-points): 17 s on 16 vCPUs (AMD EPYC).", "Our DFT code, HSE06 single point with band energies, 3 runs (4 atoms, 108 k-points): from 23 s (bands at 3 k-points) to 55 s (bands at 6 k-points) on 16 vCPUs (Intel Xeon), summing to 1.9 min.", "Our DFT code, r²SCAN DFPT permittivity and Born charges with their ground state (4 atoms, 64 k-points): 2.5 min on 4 vCPUs (Intel Xeon).", "Our DFT code, r²SCAN DFPT Γ-point phonons with their ground state (4 atoms, 64 k-points): 5.5 min on 4 vCPUs (Intel Xeon).", "pydefect, finite-size charge corrections, 25 runs: 2 to 5 s each on 4 vCPUs, summing to 63 s.", "Its runs, timed or not, include those on the perfect crystal, and any on an element, but not those behind its hull of competing phases."]}}